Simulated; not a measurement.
{"subject": "Diffusion of one Au adatom at an A step (with a square microfacet) of Zn(0001)", "series": ["Adatoms at an A step (with a square microfacet) of Zn(0001), in which the adatom changes", "Au adatoms at an A step (with a square microfacet) of metals' close-packed faces, in which the substrate's metal changes"], "substrate": "The cell has Zn₁₀₈ and one adatom, in 7.78 × 18.63 Å at 90°, and is 25.7 Å high. It was cut from the hcp crystal (a = 2.594 Å in r²SCAN+rVV10, and r²SCAN+rVV10's c/a of 1.881), with close-packed rows along x, and its lowest 54 atoms are held. The slab is the vicinal (1 0 -1 8) face, whose straight steps have no kinks and lie only four or five rows apart. The clean slab was relaxed in each semilocal method, also from one random shake, which found nothing lower by over 0.02 eV. No other reconstruction was tried, whatever the real face does.", "method": {"r²SCAN+rVV10": "Plane-wave PAW in the DFT code, with a cutoff of 450 eV (the middle of a smooth one), 4 × 2 k-points shifted off Γ, Gaussian smearing of 0.15 eV extrapolated to zero, and a dipole correction. Sites and saddles were run without spin, unless a test of each found a lower magnetic state. Each site and saddle is converged to 0.03 eV/Å on DFT's own forces, and each saddle's DFT curvature along its path is negative or nearly zero, unless a doubt says otherwise. Forces had an SCF tolerance of 1e-6 eV an atom, which is looser than the default. Each energy had the default, and the program's search for lower electronic states.", "PBEsol": "Converged in the same way at its own lattice constant (+0.1%), with a cutoff of 420 eV. Its points began at r²SCAN+rVV10's, and it had no search of its own for other sites or paths.", "RPBE": "Converged in the same way at its own lattice constant (+3.2%), with a cutoff of 420 eV. Its points began at r²SCAN+rVV10's, and it had no search of its own for other sites or paths.", "search": "The learned potential PET-MAD-S v1.6.0 and then PET-OMAD-S v1.0.0, corrected to this case's 35 r²SCAN+rVV10 points, proposed the structures. From 18 unlike places it found 4 sites and traced 4 paths between sites, and 2 exchanges with one surface atom, of which DFT followed the lowest if it came within about 0.6 eV of the hops. Every energy here is DFT's, but which sites a saddle joins, and the stability of each point in other directions, rest on that corrected potential.", "left_out": "The energies have no zero-point or thermal part, and no spin–orbit coupling. The cell is neutral, and the surface has no defects but those named."}, "known_errors": ["Against 5 measured barriers along steps, r²SCAN+rVV10's median error is 35% (0.27 eV), and against 10 measured Ehrlich–Schwoebel barriers it is 0.15 eV (120% of their mean size), with 0.68 eV the worst. PBEsol's are 39% and 136%, and RPBE's 30% and 98%. Always guessing the median measured value would err by 18% and 0.05 eV (44%), so both miss our marks. It was noticed afterwards that one measured descent probably counts from a trap at the step's brink. Counted so, r²SCAN+rVV10's median error falls to 0.10 eV (85%), which still misses. Real steps have kinks, at which descent can be easier. On flat faces, mostly of metals, r²SCAN+rVV10's barriers have a median error of 26% against 87 measurements, which misses our mark of 20%.", "Against 26 measured adsorption energies of metal atoms, nearly all on metals, r²SCAN+rVV10's median error is 26% (0.53 eV; always guessing the measured median gives 15%), and it binds too strongly in 21. That misses our mark of 10%.", "A harder search from other starts, begun on another potential, was made for 7 random cases of this sort (1 slower one had not ended, and may do worse). It changed none of 27 barriers by over 0.03 eV, and 1 more had a value in only one of the searches. Rearranged structures are only met by chance, and it met one over 0.1 eV below the usual search's lowest in none of those cases.", "In 4 random cases at steps, one more layer with a finer k-mesh and more vacuum changed barriers by a mean of 0.02 eV (4% of their mean size) and at most 0.05 eV, and adsorption energies by a mean of 0.01 eV (1% or less of their mean size) and at most 0.01 eV. It changed one case's Ehrlich–Schwoebel barriers by more, from +0.09 to -0.06 eV by a hop, and from -0.07 to -0.16 by exchange. Wider terraces weren't tried. "], "meanings": "An adsorption energy is from the clean slab and the free atom, and is negative where the atom binds. The terrace's hop runs along the step, between the first and second rows behind the edge's own. A barrier for descending counts from the lowest site at the brink, or from the terrace's if the brink has none. An Ehrlich–Schwoebel barrier is the descent's saddle less that of the terrace's hop. In an exchange the adatom takes the place of an atom of the edge, and pushes it out to the step's foot. Exchange on the terrace and along the foot isn't covered, though on some (100) faces it is the terrace's easier move.", "doubts": ["Some of these results are doubtful; see the notes after them."], "energies_eV": {"barrier for hopping on the terrace": {"r²SCAN+rVV10": 0.101, "PBEsol": 0.07, "RPBE": 0.125}, "barrier for hopping along the step's foot": {"r²SCAN+rVV10": 0.377, "PBEsol": 0.348, "RPBE": 0.303}, "barrier for descending by a hop": {"r²SCAN+rVV10": 0.027, "PBEsol": 0.052, "RPBE": 0.01}, "Ehrlich–Schwoebel barrier, by a hop": {"r²SCAN+rVV10": -0.175, "PBEsol": -0.137, "RPBE": -0.157}, "barrier for descending by exchange": {"r²SCAN+rVV10": 0.019, "PBEsol": 0.017, "RPBE": 0.037}, "Ehrlich–Schwoebel barrier, by exchange": {"r²SCAN+rVV10": -0.183, "PBEsol": -0.173, "RPBE": -0.13}, "energy at the step's foot, from the terrace": {"r²SCAN+rVV10": -1.079, "PBEsol": -1.067, "RPBE": -0.725}, "adsorption energy at the step's foot": {"r²SCAN+rVV10": -3.891, "PBEsol": -3.828, "RPBE": -2.784}}, "agreement_between_methods": ["The barrier for hopping along the step's foot spans 0.074 eV among these 3 methods, or 22% of their mean size.", "The adsorption energy at the step's foot spans 1.107 eV among these 3 methods, or 32% of their mean size.", "Of descent by a hop and descent by exchange, descent by a hop is lower in RPBE, while descent by exchange is lower in PBEsol, while the two lie within 0.02 eV in r²SCAN+rVV10.", "They agree on the sign of each energy that more than one of them gives."], "rates_per_second": {"about": "At 25, 100, 250 and 400 °C, for crossing one copy of that saddle from the site that its barrier counts from, by transition-state theory with no tunnelling or recrossing. Every method takes r²SCAN+rVV10's prefactors, which treat the adatom alone, on a held slab, as a quantum harmonic oscillator. The prefactors haven't been checked against measurements, and an error of 0.1 eV in a barrier changes a rate 49-fold at 25 °C and 5.6-fold at 400 °C.", "hopping on the terrace": {"prefactor": "1.3e12, 1.3e12, 1.3e12, 1.3e12 (from vibrations of 1.4, 1.6 and 3.2 THz at the site, and 1.8 and 3.1 THz across the saddle)", "note": "The barrier is under 3 kT from 25 °C in PBEsol, and from 250 °C in r²SCAN+rVV10 and RPBE. The motion is then no longer by separate hops, and the rate is only a scale.", "r²SCAN+rVV10": "2.5e10, 5.5e10, 1.4e11, 2.2e11", "PBEsol": "8.4e10, 1.5e11, 2.7e11, 3.8e11", "RPBE": "9.9e9, 2.6e10, 8.0e10, 1.5e11", "fastest_over_slowest": "8.5, 5.5, 3.4, 2.6"}, "hopping along the step's foot": {"prefactor": "2.0e12, 2.0e12, 2.0e12, 2.0e12 (from vibrations of 2.1, 2.5 and 3.0 THz at the site, and 2.8 and 2.9 THz across the saddle)", "r²SCAN+rVV10": "8.6e5, 1.6e7, 4.7e8, 3.1e9", "PBEsol": "2.7e6, 4.1e7, 9.0e8, 5.0e9", "RPBE": "1.5e7, 1.6e8, 2.5e9, 1.1e10", "fastest_over_slowest": "18, 10, 5.2, 3.6"}, "descending by a hop": {"prefactor": "1.2e12, 1.2e12, 1.2e12, 1.2e12 (from vibrations of 1.3, 2.2 and 3.3 THz at the site, and 2.3 and 3.3 THz across the saddle)", "note": "The barrier is under 3 kT from 25 °C in r²SCAN+rVV10, PBEsol and RPBE. The motion is then no longer by separate hops, and the rate is only a scale.", "r²SCAN+rVV10": "4.0e11, 5.0e11, 6.3e11, 7.3e11", "PBEsol": "1.5e11, 2.3e11, 3.6e11, 4.7e11", "RPBE": "7.8e11, 8.5e11, 9.3e11, 9.7e11", "fastest_over_slowest": "5.1, 3.7, 2.5, 2.1"}, "descending by exchange": {"prefactor": "1.3e12, 1.3e12, 1.3e12, 1.3e12 (assumed to be that for hopping on the terrace, so these rates may be tenfold off or more)", "note": "The barrier is under 3 kT from 25 °C in r²SCAN+rVV10, PBEsol and RPBE. The motion is then no longer by separate hops, and the rate is only a scale.", "r²SCAN+rVV10": "6.1e11, 7.1e11, 8.4e11, 9.2e11", "PBEsol": "6.6e11, 7.6e11, 8.8e11, 9.6e11", "RPBE": "3.0e11, 4.1e11, 5.6e11, 6.8e11", "fastest_over_slowest": "2.2, 1.9, 1.6, 1.4"}}, "sites_and_saddles_in_r²SCAN+rVV10": {"terrace site": {"nearest_neighbours_A": "1 Zn at 2.53, 1 Zn at 2.54, 1 Zn at 2.57", "distance_beyond_the_edge's_row_A": -2.94, "height_over_the_edge's_row_A": 2.75, "most_displaced_atom_of_the_slab": "Zn, by 0.51 Å", "adatom's_Bader_charge_e": -0.48, "adatom's_Hirshfeld_moment_muB": 0.0, "change_in_the_work_function_eV": 0.07, "atoms_around_the_adatom_A": "Au 0.00 0.00 0.00; Zn -1.36 1.29 -1.70; Zn 1.36 1.29 -1.71; Zn 0.00 -0.88 -2.42; Zn -2.59 -0.75 -2.67; Zn 2.59 -0.75 -2.67; Zn 0.00 3.42 -1.99"}, "saddle on the terrace": {"energy_over_the_terrace_site_eV": 0.101, "nearest_neighbours_A": "1 Zn at 2.50, 1 Zn at 2.51, 1 Zn at 2.68, 1 Zn at 2.92", "distance_beyond_the_edge's_row_A": -3.32, "height_over_the_edge's_row_A": 2.36, "most_displaced_atom_of_the_slab": "Zn, by 0.36 Å", "adatom's_Bader_charge_e": -0.49, "adatom's_Hirshfeld_moment_muB": 0.0, "change_in_the_work_function_eV": 0.05, "adatom's_rough_share_of_the_motion_along_the_path": 0.68, "atoms_around_the_adatom_A": "Au 0.00 0.00 0.00; Zn -0.65 1.77 -1.64; Zn 0.80 -0.53 -2.32; Zn -1.86 -0.57 -1.85; Zn 2.00 1.59 -1.42; Zn -0.56 -2.58 -2.86; Zn -3.20 1.64 -1.64; Zn 3.35 -0.49 -2.16; Zn 0.73 3.84 -1.43"}, "site at the brink": {"energy_over_the_terrace_site_eV": -0.101, "nearest_neighbours_A": "2 Zn at 2.47, 1 Zn at 2.61", "distance_beyond_the_edge's_row_A": -0.1, "height_over_the_edge's_row_A": 1.88, "most_displaced_atom_of_the_slab": "Zn, by 0.26 Å", "adatom's_Bader_charge_e": -0.47, "adatom's_Hirshfeld_moment_muB": 0.0, "change_in_the_work_function_eV": -0.04, "atoms_around_the_adatom_A": "Au 0.00 0.00 0.00; Zn -1.48 0.77 -1.82; Zn 1.48 0.77 -1.82; Zn 0.00 -1.59 -2.06; Zn -2.59 -1.57 -2.10; Zn 2.60 -1.57 -2.10; Zn 0.00 0.64 -4.02"}, "saddle of the descent by a hop": {"energy_over_the_terrace_site_eV": -0.074, "nearest_neighbours_A": "2 Zn at 2.44", "distance_beyond_the_edge's_row_A": 0.42, "height_over_the_edge's_row_A": 1.85, "most_displaced_atom_of_the_slab": "Zn, by 0.21 Å", "adatom's_Bader_charge_e": -0.45, "adatom's_Hirshfeld_moment_muB": 0.0, "change_in_the_work_function_eV": -0.01, "adatom's_rough_share_of_the_motion_along_the_path": 0.87, "atoms_around_the_adatom_A": "Au 0.00 0.00 0.00; Zn 1.47 0.20 -1.94; Zn -1.47 0.20 -1.94; Zn 0.00 -2.05 -2.15; Zn 2.59 -2.10 -2.18; Zn -2.59 -2.10 -2.18; Zn 0.00 0.12 -4.14"}, "saddle of the descent by exchange": {"energy_over_the_terrace_site_eV": -0.082, "nearest_neighbours_A": "1 Zn at 2.45, 1 Zn at 2.48, 1 Zn at 2.54", "distance_beyond_the_edge's_row_A": -0.17, "height_over_the_edge's_row_A": 1.72, "most_displaced_atom_of_the_slab": "Zn, by 0.68 Å", "adatom's_Bader_charge_e": -0.49, "adatom's_Hirshfeld_moment_muB": 0.0, "change_in_the_work_function_eV": -0.05, "adatom's_rough_share_of_the_motion_along_the_path": 0.33, "atoms_around_the_adatom_A": "Au 0.00 0.00 0.00; Zn -1.41 1.18 -1.62; Zn 1.71 0.79 -1.61; Zn 0.28 -1.59 -1.97; Zn -2.30 -1.50 -1.92; Zn 2.86 -1.57 -1.91; Zn 0.25 0.68 -3.83; Zn -3.70 0.51 -1.32"}, "site at the step's foot": {"energy_over_the_terrace_site_eV": -1.079, "nearest_neighbours_A": "2 Zn at 2.53, 2 Zn at 2.60, 1 Zn at 2.65", "distance_beyond_the_edge's_row_A": 2.18, "height_over_the_edge's_row_A": -0.09, "most_displaced_atom_of_the_slab": "Zn, by 0.30 Å", "adatom's_Bader_charge_e": -0.61, "adatom's_Hirshfeld_moment_muB": 0.0, "change_in_the_work_function_eV": 0.06, "atoms_around_the_adatom_A": "Au 0.00 0.00 0.00; Zn -1.34 -2.14 -0.22; Zn 1.34 -2.14 -0.22; Zn 1.36 0.09 -2.22; Zn -1.36 0.09 -2.22; Zn 0.00 2.24 -1.43; Zn 0.00 -2.11 -2.75; Zn -2.60 2.21 -1.51; Zn 2.60 2.21 -1.51"}, "saddle along the step's foot": {"energy_over_the_terrace_site_eV": -0.701, "nearest_neighbours_A": "1 Zn at 2.48, 1 Zn at 2.50, 2 Zn at 2.66", "distance_beyond_the_edge's_row_A": 2.49, "height_over_the_edge's_row_A": -0.16, "most_displaced_atom_of_the_slab": "Zn, by 0.54 Å", "adatom's_Bader_charge_e": -0.57, "adatom's_Hirshfeld_moment_muB": 0.0, "change_in_the_work_function_eV": 0.07, "adatom's_rough_share_of_the_motion_along_the_path": 0.76, "atoms_around_the_adatom_A": "Au 0.00 0.00 0.00; Zn 0.00 -2.48 -0.15; Zn 0.00 -0.24 -2.48; Zn -1.32 1.87 -1.37; Zn 1.32 1.87 -1.37; Zn -2.59 -0.26 -2.04; Zn 2.59 -0.26 -2.04; Zn -2.59 -2.38 -0.41; Zn 2.59 -2.38 -0.41; Zn -1.29 -2.43 -2.76; Zn 1.29 -2.43 -2.76; Zn 0.00 4.04 -0.95"}}, "clean_surface": {"work_function_eV": {"r²SCAN+rVV10": 4.3, "PBEsol": 4.27, "RPBE": 3.96}}, "free_atom": {"moment_muB": {"r²SCAN+rVV10": 1.0, "PBEsol": 1.0, "RPBE": 1.0}}, "notes_on_the_results": {"doubts": ["At the saddle of the descent by exchange an atom far from the adatom has moved by 0.4 Å, so its energy probably depends on the cell's size."]}, "run_times": ["r²SCAN+rVV10 relaxation of a bulk metal in the DFT code (2 atoms): 10 s on 8 vCPUs (AMD EPYC).", "r²SCAN+rVV10 relaxation of a clean slab (108 atoms): 30 s on one H100.", "search for sites and paths on the learned potential PET-MAD-S v1.6.0 (109 atoms): 1,000 s on 8 vCPUs (AMD EPYC).", "r²SCAN+rVV10 single points that steer the search in the DFT code, 6 runs (109 atoms): 12 to 22 s each on one H100.", "search for sites and paths on the learned potential PET-OMAD-S v1.0.0, corrected to the DFT points so far, 3 runs (109 atoms): 188 to 584 s each on 8 vCPUs (AMD EPYC, Intel Xeon).", "r²SCAN+rVV10 points that settle a minimum, and its search for lower states, in the DFT code, 3 runs (109 atoms): 33 to 36 s each on one H100.", "r²SCAN+rVV10 points that settle a saddle, and its search for lower states, in the DFT code, 4 runs (109 atoms): 35 to 42 s each on one H100.", "r²SCAN+rVV10 single point of a clean slab, with the search for lower states, in the DFT code (108 atoms): 27 s on one H100.", "r²SCAN+rVV10 states of a free atom in the DFT code (1 atoms): 21 s on 8 vCPUs (AMD EPYC).", "r²SCAN+rVV10 single points for the adatom's vibrations in the DFT code, 6 runs (109 atoms): 24 to 31 s each on one H100.", "PBEsol relaxation of a bulk metal in the DFT code (2 atoms): 8 s on 8 vCPUs (AMD EPYC).", "PBEsol relaxation of a clean slab, 2 runs (108 atoms): 9 to 20 s each on one H100.", "PBEsol single point of a clean slab, with the search for lower states, in the DFT code (108 atoms): 20 s on one H100.", "PBEsol states of a free atom in the DFT code (1 atoms): 10 s on 8 vCPUs (AMD EPYC).", "PBEsol points that settle a minimum, and its search for lower states, in the DFT code, 3 runs (109 atoms): 26 to 29 s each on one H100.", "PBEsol points that settle a saddle, and its search for lower states, in the DFT code, 4 runs (109 atoms): 28 to 33 s each on one H100.", "RPBE relaxation of a bulk metal in the DFT code (2 atoms): 8 s on 8 vCPUs (AMD EPYC).", "RPBE relaxation of a clean slab, 2 runs (108 atoms): 11 to 21 s each on one H100.", "RPBE single point of a clean slab, with the search for lower states, in the DFT code (108 atoms): 20 s on one H100.", "RPBE states of a free atom in the DFT code (1 atoms): 9 s on 8 vCPUs (AMD EPYC).", "RPBE points that settle a minimum, and its search for lower states, in the DFT code, 3 runs (109 atoms): 30 to 49 s each on one H100.", "RPBE points that settle a saddle, and its search for lower states, in the DFT code, 4 runs (109 atoms): 33 to 43 s each on one H100."]}